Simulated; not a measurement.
{"formula": "AlTi4N3", "space_group": "P6_3/mmc", "property": "the elastic constants, and the bulk, shear and Young's moduli", "method": {"name": "small strains, starting from the crystal as relaxed in optB86b-vdW", "program": "VASP 6.6.1", "run_in": "optB86b-vdW", "as_run": ["VASP strained the relaxed crystal, in optB86b-vdW."], "in_general": "The cell is strained slightly along each independent direction, its atoms are relaxed, and the elastic constants are read from the stresses, in the ground state's own method and magnetic order. The moduli are Hill's means for a dense polycrystal at 0 K. They say how a perfect crystal gives at first, and nothing of when it yields or breaks. Our DFT code, VASP or ABINIT gives the forces and stresses, and our own scripts fit the constants to them. Outside our DFT code they also relax the atoms, and they correct VASP's stress for its cutoff."}, "notes": ["VASP strained the relaxed crystal, in optB86b-vdW."], "structure": {"cell": {"a": 2.977, "c": 23.363}, "sites": [["Al", "2c", "1/3", "2/3", 0.25], ["Ti", "4e", 0, 0, 0.1542], ["Ti", "4f", "1/3", "2/3", 0.0537], ["N", "2a", 0, 0, 0], ["N", "4f", "1/3", "2/3", 0.6055]], "relaxed_in": "optB86b-vdW", "starting_structure": "a measured one from the Crystallography Open Database"}, "values": {"bulk_modulus_in_GPa": 206, "shear_modulus_in_GPa": 156, "Young's_modulus_in_GPa": 374}, "notes_on_the_results": {"notes": ["Elastic constants in GPa (atoms relaxed under strains of about 2%, x along a and y in the plane of a and b): C₁₁ = 419, C₁₂ = 106, C₁₃ = 108, C₃₃ = 376, C₄₄ = 164.", "A polycrystal, by Hill's mean: bulk modulus 206 GPa, shear modulus 156 GPa, Young's modulus 374 GPa, Poisson's ratio 0.20."]}, "run_times": {"this_calculation": ["The learned potential PET-OMat, finite-difference Hessian to precondition DFT's relaxation, 4 runs (16 atoms): 8 to 12 s each on 4 vCPUs (Intel Xeon), summing to 43 s.", "VASP, optB86b-vdW relaxation in a fixed cell for the elastic constants, 4 runs (16 atoms, 1,083 k-points, 3 steps): 9.5 to 27 min each on 32 vCPUs, summing to 67 min.", "Together these used 36 vCPU-hours."]}}